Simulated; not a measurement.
{"formula": "TbCu3Fe4O12", "space_group": "Im-3", "property": "relaxed structure and formation energy", "method": {"name": "r²SCAN+U (U = 2.5 eV on Fe)", "program": "our DFT code", "known_error": "On oxides and halides with a U in our tests, it missed measured formation enthalpies by 0.03 eV per atom and volumes by 1% on average. Its competing phases and elements may have used any of our builds. Put on one zero, their energies agreed within 0.13 meV per atom in nine of ten, but about one magnetic run in fifty ended in another state."}, "notes": ["A learned potential took the relaxation's first steps, and DFT finished it. No distortion of lower symmetry was looked for, except any that an order of spins or orbitals brings, so the crystal may be unstable against one.", "The hull is built from a list of measured and predicted phases of these elements, in the same method. Most of those were relaxed by a learned potential and then loosely by DFT, which in a few left the potential's cell as it was.", "The energies of the metals with a U, and of O₂, F₂ and Cl₂, each have a shift that is fitted to measured formation enthalpies.", "The measured crystal that matches it was made under high pressure, and may be only metastable at normal pressure.", "Our list of phases has no other structure of this formula, so none was compared.", "Tb is calculated as trivalent, with its 4f electrons held in the core, so their moment and levels are left out. Its PAW file is pslibrary's, regenerated with an added f projector that was set by agreement with VASP.", "Its gap is called direct or indirect in the zone of the magnetic cell, which is twice as large as the crystal's primitive cell and folds its bands.", "In our tests on oxides, the gap in r²SCAN with a U missed measured ones by 0.5 eV on average, and was about as often too wide as too narrow.", "r²SCAN+U can choose the wrong magnetic order, or give one to a crystal that really has none."], "values": {"formation_energy_eV_per_atom": -1.623, "energy_above_hull_meV_per_atom": 19, "band_gap_eV": 0.97, "gap_is_direct": true, "least_direct_gap_eV": 0.97, "density_g_per_cm3": 6.35, "volume_Å3_per_atom": 9.99, "magnetic_order_without_4f_moments": "antiferromagnetic", "kind_of_order_is_decided_in_this_method": true, "net_moment_without_4f_moments_μB_per_formula_unit": 0.0, "dimensions_of_bonding": 3, "is_polar": false, "nearest_neighbours_Å": {"Cu–O": 1.86, "Fe–O": 1.99, "Tb–O": 2.58}, "neighbours": {"Tb": "12 O at 2.58 Å [TbO₁₂ icosahedron]", "Cu": "4 O at 1.86 Å [CuO₄ square, angles 81 to 99°]", "Fe": "6 O at 1.99 Å [FeO₆ octahedron]", "O": "1 Cu at 1.86 Å, 2 Fe at 1.99 Å and 1 Tb at 2.58 Å"}, "shortest_distances_of_other_pairs_Å": {"Tb–Fe": 3.19, "Cu–Fe": 3.19, "Tb–Cu": 3.68, "Cu–Cu": 3.68, "Fe–Fe": 3.68}, "lowest_mixture_of_other_formulas": [{"formula": "Fe2O3", "space_group": "R-3c", "share_of_atoms": 0.5, "formation_energy_eV_per_atom": -1.703, "structure_is_from": "the Materials Project"}, {"formula": "TbCu2O4", "space_group": "C2/c", "share_of_atoms": 0.35, "formation_energy_eV_per_atom": -2.006, "structure_is_by_analogy": true}, {"formula": "Cu3O4", "space_group": "P2_1/c", "share_of_atoms": 0.117, "formation_energy_eV_per_atom": -0.753, "structure_is_by_analogy": true}, {"formula": "O2", "share_of_atoms": 0.033}], "energy_above_that_mixture_meV_per_atom": 19}, "measured": ["Measured at 300 K: a = 7.322 Å (Yamada et al., Inorganic Chemistry, 2013; COD 4336928). That crystal was made under high pressure. The relaxed volume is 1.9% larger. In the measured cell, the relaxed fractional coordinates put every atom within 0.09 Å of its measured place. One Cu atom's 4 nearest O in the measured crystal lie at a mean of 1.94 Å, and in the relaxed one the same atoms lie at a mean of 1.86 Å. Either the calculation or the measurement may be at fault, since published coordinates are often much less sure than the cell.", "Measured: volume 9.81 Å³/atom (300 K, diffraction)."], "structure": {"cell": {"a": 7.367}, "sites": [["Tb", "2a", 0, 0, 0], ["Cu", "6b", 0, 0.5, 0.5], ["Fe", "8c", 0.25, 0.25, 0.25], ["O", "24g", 0, 0.1649, 0.3086]], "relaxed_in": "r²SCAN+U (U = 2.5 eV on Fe)", "before_relaxation": {"source": "a measured one from the Crystallography Open Database", "space_group": "Im-3", "cell": {"a": 7.322}, "sites": [["Tb", "2a", 0, 0, 0], ["Cu", "6b", 0, 0.5, 0.5], ["Fe", "8c", 0.25, 0.25, 0.25], ["O", "24g", 0, 0.1746, 0.301]]}}, "notes_on_the_results": {"notes": ["Through its 12 O, Tb shares faces with 8 Fe, and edges with 6 Cu. Through its 4 O, Cu shares edges with 2 Tb, and corners with 8 Fe. Through its 6 O, Fe shares faces with 2 Tb, and corners with 6 Cu and 6 Fe (Fe–O–Fe 135°).", "The formation energy is relative to hcp Tb (taken without spin, though weak 5d moments would lower that metal by about 20 meV per atom in r²SCAN with 4f frozen), fcc Cu, Fe's fitted energy and O₂'s fitted energy.", "The relaxed crystal is itself among the listed phases, one from the Materials Project, and the Materials Project or the COD lists a sample in its space group.", "Holding 4f in the core leaves false steps in formation energy from one lanthanide to the next. In our tests against measurement, and relative to La₂O₃, the sesquioxides in plain r²SCAN are bound too weakly by 0.4 eV for each Pr, 0.25 for Nd and 0.1 for Sm, and too strongly by up to 0.1 for Tb to Er and 0.2 for Tm. Gd's and Lu's, with 4f in the valence, are 0.15 and 0.2 too weak on that scale. The steps are smaller in alloys. The energy above the hull mostly cancels these steps. r²SCAN binds monovalent Cu in oxides too weakly against divalent Cu and the metal, by about 0.1 eV for each Cu atom in our test against measurement. So it makes Cu₂O unstable against CuO and Cu, though the real one is stable. A frozen 4f shell overstates the lanthanides' contraction. In our r²SCAN tests against measured cells, insulators' volumes were typically 2% too large with Pr or Nd and 1 to 2% too small with Dy to Tm, against 0.5% too large with Y, La or Lu. Tb's filled 4f level can really lie above the anions' bands, and narrow the gap greatly. Tb₂O₃'s measured optical gap is 3.8 eV (quoted by Gillen et al., arXiv:1208.0503), while in our test HSE06 gave 5.1 with Tb's 4f shell frozen.", "Occupations of the d shells' natural orbitals, out of 1 for each spin, with U = 2.5 eV on Fe: Fe, majority 1.00, 0.99 × 2, 0.98 × 2 and minority 0.27 × 2, 0.11, 0.09 × 2."]}, "run_times": {"relaxation_and_ground_state": ["Our DFT code, r²SCAN+U single point, 6 runs (20 atoms): from 12 s to 27 s (both of those: 4×4×4 k-mesh, spin-polarised) on 4 vCPUs (AMD EPYC), summing to 1.8 min.", "Our DFT code, r²SCAN+U single point, 8 runs (spin-polarised): from 13 s (20 atoms, 6×6×6 k-mesh, light settings) to 65 s (40 atoms, 108 k-points, light settings) on 16 vCPUs (AMD EPYC), summing to 4.8 min.", "Our DFT code, r²SCAN+U search for the lowest filling of the orbitals (20 atoms, 3×3×3 k-mesh, spin-polarised, light settings): 33 s on 4 vCPUs (AMD EPYC).", "Our DFT code, r²SCAN+U relaxation, 2 runs (spin-polarised, 5 steps): 16 s (20 atoms, 6×6×6 k-mesh) and 25 s (40 atoms, 54 k-points) on 16 vCPUs (AMD EPYC).", "Our DFT code, r²SCAN+U single point with band energies, 2 runs (40 atoms, 5×5×5 k-mesh, spin-polarised): 23 s (bands at 9 k-points) and 25 s (bands at 17 k-points) on 16 vCPUs (AMD EPYC).", "Together these used 1.8 vCPU-hours."]}}